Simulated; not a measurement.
{"formula": "C6H6As2Cl4N2", "space_group": "P-1", "property": "spin–orbit splittings at the band edges", "method": {"name": "r²SCAN with spin–orbit coupling", "program": "dft", "known_error": "In our tests on 11 semiconductors with no atom heavier than tellurium, r²SCAN's split-off energies were typically 5% under the measured ones (in Carrier and Wei, arXiv:cond-mat/0403409), while its gaps are usually too narrow, and its spin splittings have had only one test against measurement (Sakano et al., arXiv:1205.3005)."}, "notes": ["The bands, and so the gap, were made self-consistent with spin–orbit coupling, with no atom moved.", "The crystal has an inversion, which with time reversal keeps every level twofold, so no band's spins are split.", "Coordinates of k are in the reciprocal axes of the conventional cell.", "The remaining notes are on the crystal's structure and ground state.", "In a crystal of molecules, the gap in r²SCAN+rVV10 was typically 35 to 45% narrower than by G₀W₀ in our tests."], "values": {"r²SCAN_gap_without_the_coupling_eV": 3.08, "r²SCAN_gap_with_the_coupling_eV": 3.08, "valence_top_at": "zone-boundary point k = (0.5, 0.5, 0)", "conduction_bottom_at": "zone-boundary point k = (0.5, 0.5, 0.5)", "valence_spin_splitting_meV": 0, "valence_spin_splitting_coefficient_α_eV_Å": 0, "conduction_spin_splitting_meV": 0, "conduction_spin_splitting_coefficient_α_eV_Å": 0}, "structure": {"cell": {"a": 7.845, "b": 8.098, "c": 10.556, "alpha": 68.22, "beta": 68.71, "gamma": 80.01}, "sites": [["C", "2i", 0.095, 0.2325, 0.1938], ["C", "2i", 0.1191, 0.2222, 0.3207], ["C", "2i", 0.1699, 0.1012, 0.1315], ["C", "2i", 0.2177, 0.0768, 0.387], ["C", "2i", 0.2529, 0.0566, 0.5218], ["C", "2i", 0.2669, 0.9608, 0.2033], ["H", "2i", 0.0163, 0.3442, 0.1427], ["H", "2i", 0.0598, 0.3238, 0.3699], ["H", "2i", 0.1389, 0.1141, 0.5915], ["H", "2i", 0.1534, 0.1083, 0.0325], ["H", "2i", 0.2757, 0.9168, 0.5808], ["H", "2i", 0.3748, 0.1279, 0.4944], ["As", "2i", 0.3068, 0.6893, 0.0725], ["As", "2i", 0.4838, 0.7083, 0.3033], ["N", "2i", 0.2854, 0.9493, 0.3277], ["N", "2i", 0.3655, 0.8181, 0.1617], ["Cl", "2i", 0.0051, 0.6949, 0.1806], ["Cl", "2i", 0.2647, 0.5326, 0.4753], ["Cl", "2i", 0.3036, 0.9075, 0.8691], ["Cl", "2i", 0.3814, 0.5089, 0.8014]], "relaxed_in": "r²SCAN+rVV10", "starting_structure": "a measured one from the Crystallography Open Database"}, "ground_state": {"method": "r²SCAN+rVV10", "program": "dft", "energy_above_hull_meV_per_atom": 206, "magnetic_order": "none"}, "notes_on_the_results": {"notes": ["Without the coupling, neither edge is a threefold level that lies clear of the other bands, so no split-off energy is given.", "The remaining notes are on the crystal's structure and ground state.", "Its volume ends 6% smaller than in the measured structure from which it began. The calculation leaves out thermal and zero-point expansion."]}, "run_times": {"this_property": ["r²SCAN single point, 2 runs (40 atoms): 13 s (18 k-points) and 21 s (72 k-points) on 16 vCPUs (Intel Xeon).", "r²SCAN single point with band energies, 3 runs (40 atoms, 18 k-points): from 16 s (bands at 30 k-points) to 42 s (bands at 94 k-points) on 16 vCPUs (Intel Xeon), summing to 94 s.", "r²SCAN+SOC single point with band energies (40 atoms, 18 k-points, with a search for the band edges over many further k-points): 25 s on 16 vCPUs (Intel Xeon).", "Together these used 41 vCPU-minutes."]}}